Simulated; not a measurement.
{"material": "amorphous C₃₈H₂₄B₂₀N₁₈ at 3.118 g/cm³", "nominal_atomic_percent": {"B": 20.0, "C": 38.0, "H": 24.0, "N": 18.0}, "how_its_cells_were_made": "Learned potentials (NEPs) cooled 6 melts of about 119 atoms (starting temperature 4000 K) at 35 to 560 K/ps, at the stated density. Of several coolings of each, the amorphous one of lowest energy was annealed by the learned potential PET-MAD. The amorphous ones were 6 from NEP89. VASP, in r²SCAN+rVV10 without spin, then relaxed each glass's atoms at 0 K. Springs hindered gas molecules from forming while it was hot. The density is an input. So fast a quench leaves far more dangling bonds than a real film has, and the composition may really crystallise or unmix.", "cell": "Number 5 of 6. One cell's values scatter about the glass's.", "atoms_in_the_cell": {"B": 24, "C": 45, "H": 28, "N": 22}, "structure": {"method": "A learned potential's quench, last relaxed in r²SCAN+rVV10 by our DFT code.", "cubic_cell_side_angstrom": 8.458, "positions_angstrom": {"B": [[6.51, 5.52, 2.05], [2.53, 0.89, 4.42], [1.07, 7.91, 6.27], [5.98, 8.0, 1.24], [0.72, 1.75, 4.92], [2.92, 7.0, 5.16], [0.87, 5.52, 5.7], [5.7, 8.28, 4.67], [2.14, 8.22, 1.59], [4.01, 4.6, 1.87], [2.18, 1.94, 5.89], [4.99, 6.33, 6.41], [6.9, 4.9, 8.23], [4.46, 1.51, 6.01], [4.39, 4.01, 7.82], [3.26, 4.61, 5.39], [1.79, 7.45, 3.22], [7.35, 1.29, 8.46], [6.02, 3.11, 1.25], [7.12, 0.26, 5.32], [3.83, 3.09, 4.15], [2.99, 7.03, 7.76], [1.04, 3.18, 5.91], [8.33, 6.06, 3.48]], "C": [[1.18, 0.73, 2.44], [1.43, 2.13, 2.19], [7.46, 4.33, 4.62], [4.08, 8.13, 3.03], [1.93, 4.61, 0.53], [5.96, 6.89, 2.27], [2.28, 6.59, 2.08], [8.39, 7.84, 1.08], [4.7, 6.0, 4.0], [0.86, 3.56, 0.34], [3.81, 1.66, 1.75], [3.17, 3.7, 2.89], [7.17, 2.15, 3.67], [4.61, 6.78, 2.76], [2.82, 2.48, 2.2], [0.3, 6.48, 7.89], [0.1, 3.92, 2.6], [0.19, 7.55, 3.44], [4.82, 0.62, 8.05], [0.08, 6.29, 0.87], [7.43, 2.24, 1.32], [0.08, 1.76, 7.58], [8.3, 4.13, 7.72], [7.44, 7.27, 7.51], [5.89, 0.81, 2.24], [6.99, 2.58, 5.98], [3.69, 6.16, 1.79], [1.47, 7.48, 7.78], [0.3, 2.98, 1.56], [8.32, 0.13, 2.38], [4.02, 6.69, 0.41], [3.59, 0.24, 1.66], [7.24, 8.16, 0.26], [1.33, 5.64, 1.51], [7.63, 1.64, 4.98], [0.39, 5.3, 7.13], [3.0, 8.03, 4.0], [8.17, 2.97, 6.79], [6.43, 3.82, 5.46], [7.74, 3.5, 3.61], [1.42, 1.61, 3.56], [7.26, 1.28, 2.46], [1.33, 2.33, 8.14], [4.56, 8.13, 0.62], [6.01, 1.25, 7.68]], "H": [[4.21, 2.96, 7.38], [6.1, 4.42, 6.26], [0.31, 0.98, 6.94], [5.19, 5.07, 3.87], [3.26, 3.11, 0.69], [6.11, 2.26, 3.78], [2.92, 0.72, 7.42], [7.84, 6.98, 5.64], [4.84, 0.35, 5.49], [6.55, 7.3, 3.07], [4.86, 6.12, 0.05], [4.9, 2.82, 3.79], [2.25, 4.21, 3.02], [2.9, 3.28, 7.21], [4.05, 8.16, 6.41], [3.31, 5.45, 7.17], [6.92, 5.8, 6.38], [0.1, 8.05, 4.38], [5.58, 3.91, 3.01], [7.19, 5.58, 3.09], [5.61, 3.57, 4.84], [6.43, 6.35, 4.84], [6.14, 3.17, 7.68], [1.93, 1.68, 0.27], [2.78, 5.71, 3.69], [1.91, 5.16, 8.04], [1.6, 4.24, 4.29], [4.19, 3.88, 5.03]], "N": [[1.74, 4.34, 5.28], [7.89, 7.83, 6.23], [8.05, 5.54, 4.82], [3.43, 1.99, 5.06], [5.18, 0.46, 3.46], [1.6, 0.67, 5.65], [0.69, 5.08, 2.68], [5.13, 1.94, 1.65], [6.43, 6.17, 7.19], [7.42, 5.44, 0.98], [4.07, 4.98, 6.68], [1.56, 6.76, 5.57], [1.21, 8.23, 0.47], [5.82, 3.87, 8.32], [3.38, 4.13, 0.54], [5.56, 4.31, 2.09], [5.48, 6.7, 4.99], [3.41, 5.75, 4.51], [2.04, 2.79, 7.02], [3.84, 1.1, 7.29], [3.78, 7.2, 6.51], [5.83, 1.9, 6.53]]}}, "density": {"method": "It's an input.", "g_per_cm3": 3.12}, "pressure": {"method": "The static pressure at that density, in r²SCAN+rVV10 by our DFT code.", "known_error": "It was within 1.5 GPa of VASP's in 19 films. It depends on the quench, and isn't a prediction of a deposited film's stress.", "caution": "Some of these results are doubtful; see the notes after them.", "gpa": 47.9, "notes_on_the_results": {"caution": ["At this density the quenched network is strongly compressed, so the values below aren't those of a film that is free of stress."]}}, "thermal_conductivity": {"method": "Calculated by the harmonic theory of Allen and Feldman, in r²SCAN+rVV10 without spin, by our plane-wave PAW DFT code. That relaxed the cell's atoms again at its volume, to 0.003 eV/Å, and found its force constants by perturbation theory, at 500 eV and the k-point (¼, ¼, ¼). They were interpolated to 4×4×4 wavevectors. The long-ranged forces of the Born charges are left out in this cell, and the levels there are smeared by 0.05 eV. A mode's diffusivity sums its couplings to the others by the heat flux, and we gave that sum's delta function a Gaussian's standard deviation of 2.8 meV, which is four spacings of the lower half of the modes. The modes have Bose–Einstein statistics, and the structure is frozen at every temperature. Anharmonicity, the long free paths of sound waves, any electrons' heat and a film's interfaces are left out.", "known_error": "It failed its check, and can read far too low. For 17 films of silicon nitride, silicon and carbon at room temperature, it gave a median 0.7 of the measured value, and 0.4 to 1.0 for eight in ten. It told them apart no better than one constant does. Hydrogenated silicon came out at a third of the measured value, and a bulk diamond-like carbon at under a tenth. Three carbon films read 0.8 to 1.5 at room temperature, and 0.4 to 0.9 at 100 K.", "cautions": ["Some of these results are doubtful; see the notes after them."], "at_300_k_w_per_m_k": 2.05, "along_x_y_and_z_at_300_k_w_per_m_k": [2.21, 2.04, 1.91], "by_temperature_w_per_m_k": {"100 K": 0.478, "150 K": 0.91, "200 K": 1.34, "250 K": 1.72, "300 K": 2.05, "400 K": 2.55, "500 K": 2.89, "600 K": 3.12}, "notes_on_the_results": {"cautions": ["In this cell, halving or doubling the Gaussian changes the value at 300 K by 18%.", "In this cell, halving or doubling the Gaussian changes the value at 100 K by 51%.", "Its response to a field was very uneven, or off by over 10% by the program's estimate, so it was run again without the field."]}}, "run_times": ["r²SCAN+rVV10 relaxation, perturbation theory with a field and Allen–Feldman sums in our DFT code (119 atoms): 459 s on 16 vCPUs (AMD EPYC).", "r²SCAN+rVV10 relaxation, perturbation theory and Allen–Feldman sums in our DFT code (119 atoms): 313 s on 16 vCPUs (AMD EPYC)."]}